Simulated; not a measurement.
{"formula": "CsKHfSe3", "space_group": "C2/c", "property": "band gap", "method": {"name": "HSE06, without phonons or spin–orbit coupling, but for the values that name the coupling", "program": "dft", "known_error": "In our tests on 150 semiconductors to which it gave 1 to 4 eV, HSE06 missed the measured gap by 0.3 eV on average, and was up to about 1 eV too narrow in ionic ones."}, "notes": ["HSE06's band edges were sought on its k-mesh, at points where the ground state's bands lie at or near their edges, and where its own levels pointed to a narrower gap. So a place that symmetry doesn't fix is usually taken from those bands, and is only rough.", "The change that spin–orbit coupling makes to the gap is from HSE06 made self-consistent with it.", "Coordinates of k are in the reciprocal axes of the conventional cell."], "values": {"band_gap_eV": 2.61, "gap_type": "indirect", "valence_top_at": "Γ", "conduction_bottom_at": "near k = (0.24, 1, 0.29)", "least_direct_gap_eV": 2.8, "least_direct_gap_at": "zone-boundary point k = (0, 1, 0)", "band_gap_with_spin_orbit_eV": 2.6, "least_direct_gap_with_spin_orbit_eV": 2.79}, "structure": {"cell": {"a": 7.632, "b": 15.467, "c": 7.136, "beta": 104.04}, "sites": [["Cs", "4e", 0, 0.2541, 0.25], ["K", "4e", 0, 0.5911, 0.25], ["Hf", "4e", 0, 0.9532, 0.25], ["Se", "4e", 0, 0.7927, 0.25], ["Se", "8f", 0.2215, 0.0435, 0.5063]], "relaxed_in": "r²SCAN+rVV10", "starting_structure": "a calculated one from the Alexandria database"}, "ground_state": {"method": "r²SCAN+rVV10", "program": "dft", "energy_above_hull_meV_per_atom": 24, "band_gap_eV": 2.11, "band_gap_with_spin_orbit_eV": 2.1, "magnetic_order": "none"}, "run_times": {"this_property": ["HSE06 single point with band energies, 2 runs (12 atoms): 16 s (12 k-points, bands at 1 k-point) and 41 s (24 k-points, bands at 4 k-points) on 16 vCPUs (Intel Xeon).", "HSE06+SOC single point with band energies (12 atoms, 12 k-points, bands at 1 k-point): 66 s on 32 vCPUs (Intel Xeon).", "Together these used 50 vCPU-minutes."]}}